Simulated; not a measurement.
{"subject": "A step of wet etching: the Al–Sb bond of AlCl₂(H₂O)–SbH₂, attacked in water by water, with 3 further water molecules", "context": "The cluster is a free molecule that stands for one site of AlSb, with no lattice to hold it. A metal starts with at most four neighbours here, fewer than it has in many solids, and so may react far more easily than its film. Its levels include its uptake of water, which is taken to be fast, so they aren't like for like with a nonmetal's. It can take up only the case's own few waters, which it shares with any second metal, so it may still have too few. The etchant is met in rinses and every aqueous bath. Clusters and etchants are crossed systematically, so this needn't be a workable etch, and one step's rate isn't a film's etch rate.", "cluster_smiles": "[OH2]->[Al:1]([Cl])([Cl])[SbH2:2]", "etchant_smiles": "[OH2:3]", "numbered_atoms": "1 is the centre, 2 leaves it, and 3 or an atom like it attacks. Protons on N, O, S and halogens are free to move, so the names are of the starting forms.", "total_charge": 0, "method": {"search": "A learned potential (OrbMol-v2), with a correction for the solvent that we fitted to DFT, searched at random for the complexes, intermediates and saddles, with protons passing directly or by way of the other molecules. It kept only paths on which the named etchant breaks the named bond, though a water may bind the centre too, and which leave the cluster's other bonds whole. So an attack by another of the molecules, on another bond or on a capping group may be faster. Most of that search ran on a quicker network that we taught to copy the potential, which then refined the lowest. A second search tried more of the waters on each metal, and other ways of sharing them and their protons, at the minima and saddles of the likelier paths, and a third did so again at those that then seemed to decide the barrier. DFT converged those that seemed clearly lower, and ωB97M-V chose among them. B3LYP-D4 binds each of a metal's ligands about 10 kJ/mol more weakly than ωB97M-V. That, and its liking for H₃O⁺, were then allowed for in choosing those forms, the paths and the side wells. All structures are closed shells, so no path by way of radicals, or of the solid's own electrons and holes, was searched.", "structures_and_vibrations": "B3LYP-D4 in PySCF, in a C-PCM continuum of water with SMD's radii (but at least 2 Å for metals), then converged the lowest candidates, followed each saddle downhill to both its ends by relaxations in short steps, and gave the vibrations, by differences of its forces. Its basis is def2-SVP on H to F, and def2-TZVP on heavier atoms without the main groups' f functions, with diffuse functions on N, chalcogens and halogens. Every structure, vibration and energy here is from DFT or beyond. ", "energies": "Final energies are single points by PySCF, in the def2-TZVPD basis with density fitting, in SMD's continuum of water at 25 °C, with SMD18's radii for Br and I and at least 2 Å for each metal. Elements past Kr have def2's scalar-relativistic core potentials, and there is no other relativity, no spin–orbit coupling and no counterpoise correction. The second continuum is C-PCM, with 1.2 times the van der Waals radii (1.32 Å for H, and at least 2.4 Å for metals) and no surface tensions. The values in a vacuum are on the same structures. There most ions with two or more negative charges don't bind their last electrons, which only the basis holds in. CCSD(T) is a composite estimate of its basis limit in a vacuum, with ωB97M-V's solvation energy added: Hartree–Fock in quadruple zeta, MP2's correlation extrapolated from triple and quadruple zeta (both by PySCF), and Psi4's DLPNO-CCSD(T) less its local MP2 in triple zeta, with its normal cut-offs, but for a tight one on pairs and looser ones on triples. The bases are jun-cc-pV(n+d)Z for H, B to F and Al to Cl, cc-pwCVnZ for the d block, and aug-cc-pwCVnZ less its highest diffuse shell for the heavier p block, with core potentials from Cu on. The d block's outer cores and the heavier p block's d shells are correlated, and other cores are frozen. On 14 small reactions of ours, the local approximation was 0.014 eV (0.6% of their mean size) from canonical CCSD(T) on average, and at most 0.04 eV (3%), and bound every complex a little too weakly.", "charges_and_bond_orders": "Charges, Wiberg's bond orders (both in intrinsic atomic orbitals) and frontier levels are ωB97M-V's in SMD. Atoms are numbered by their lines in that point's own structure, and angles are in degrees.", "free_energies": "A free energy adds to each method's energy the zero-point and thermal terms of a rigid rotor and harmonic oscillator, with Grimme's free-rotor entropy for soft modes, at 1 mol/L. Each state is the lowest arrangement that was found for it, with no symmetry number or entropy of conformers, so values are for one bond. Changes of conformer and of hydrogen bonds, the moves of protons away from an intermediate's centre or within the reactants' and products' complexes, and a metal's uptake of water are all taken to be fast.", "barriers_and_rates": "The barrier is the largest rise in free energy along the path, from the separate reactants, their complex, or any intermediate that is reached before that rise's top. B3LYP-D4, with estimated thermal terms, judges which minima off the path are so reached. But where such a minimum seemed deep enough to raise the barrier, and its way in lay within about 30 kJ/mol of that top, ωB97M-V at 25 °C settles it for all methods. Every method's barrier is along the path that is lowest by ωB97M-V, which needn't be its own lowest. Rates are Eyring's, with no tunnelling or recrossing. The continuum is that of pure water at 25 °C at every temperature, which is a rough stand-in for a hot or concentrated bath, and its own entropy is counted in the energy. Bringing molecules together costs a gas's entropy here, so a barrier from the separate reactants probably grows too fast with temperature, by roughly 15 kJ/mol in 100 K, and these rates give no reliable activation energy."}, "known_errors": "These calculations missed their check against measurements, in every method. On 31 measured rates of molecules in water, ωB97M-V's barriers are 13 kJ/mol (17%) off on average, which is over a hundredfold in rate. It orders 49 of 53 clearly different pairs of molecules' rates rightly, but its differences are about as far off as the measured ones are large. Against 19 etch rates of Si, Ge and their compounds, each taken as one site's barrier, it's 27 kJ/mol (30%) off, and orders only 16 of 21 clear pairs rightly, so it doesn't predict selectivities. Its 22 activation energies are 30 kJ/mol (51%) too low on average. No molecule tested an oxidation, fluoride's attack on Si, or any bond of Si or Ge but Si–O, and nothing tested HfO₂, ZrO₂, a low-k film or any III–V compound but AlN. For metals, ωB97M-V's barriers are 15 kJ/mol (29%) too low on average for eight exchanges on dissolved Al and Ga. Against nine etch rates of metals' oxides they are 44 (54%) too low, and order only 8 of 14 clear pairs rightly. In our own tests, three new searches in place of the one, with an earlier and less thorough way of following them up, moved 102 barriers by 4 kJ/mol (6%) on average, 13 of them by over 10, and by at most 26. Converging and vibrating the structures again in a triple-zeta basis on every atom moved 21 smaller cases' barriers by 1.2 kJ/mol (1.4%) on average, and by at most 4. The forces leave out the grid's response. Adding it, on a finer grid, moved 34 structures' free energies by 0.3 kJ/mol on average (0.4% of a typical barrier), and by at most 3.", "separate_reactants": {"about": "The zero of every level is the cluster alone at 1 mol/L, and the etchant together with its waters at 13.8 mol/L, which is pure water's 55.3 shared among such clusters, each in the continuum. Its metal has taken up no more water there, so the other levels include any that it then binds.", "cluster": {"centre": "Al2", "centre's_charge": 0.91, "centre's_neighbours": [{"atoms": "Al2–Sb5", "group": "SbH₂, which leaves", "length_ang": 2.647, "bond_order": 0.93, "charge": 0.02}, {"atoms": "Al2–O1", "group": "OH₂", "length_ang": 1.894, "bond_order": 0.38, "charge": -0.7, "hydrogen_bonds_accepted": 0, "angle_from_the_leaving_atom": 109}, {"atoms": "Al2–Cl3", "group": "Cl", "length_ang": 2.176, "bond_order": 0.78, "charge": -0.48, "hydrogen_bonds_accepted": 0, "angle_from_the_leaving_atom": 115}, {"atoms": "Al2–Cl4", "group": "Cl", "length_ang": 2.172, "bond_order": 0.79, "charge": -0.47, "hydrogen_bonds_accepted": 0, "angle_from_the_leaving_atom": 116}], "highest_filled_eV": -8.376, "lowest_empty_eV": 0.508}, "etchant_with_its_waters": {"molecules": "4 H₂O", "highest_filled_eV": -11.552}}, "mechanism": "hydrolysis, in which the metal's uptake of water isn't counted as a step of its own", "lowest_path_found": [{"point": "the reactants' complex", "molecules": "AlSbH₄OCl₂ + 4 H₂O", "free_energy_at_25_C_kJ_per_mol": {"ωB97M-V": -9.2, "PBE0-D3(BJ)": -16.9, "r²SCAN-D4": -16.3, "LC-ωPBE-D3(BJ)": -12.5, "ωB97M-V in C-PCM": -11.3}, "energy_without_thermal_terms_by_ωB97M-V_kJ_per_mol": -59.0, "centre": "Al2", "centre's_charge": 0.92, "centre's_neighbours": [{"atoms": "Al2–Sb5", "group": "SbH₂, which leaves", "length_ang": 2.658, "bond_order": 0.9, "charge": -0.03}, {"atoms": "Al2–O1", "group": "OH₂", "length_ang": 1.833, "bond_order": 0.43, "charge": -0.78, "hydrogen_bonds_accepted": 0, "angle_from_the_leaving_atom": 111}, {"atoms": "Al2–Cl3", "group": "Cl", "length_ang": 2.182, "bond_order": 0.78, "charge": -0.48, "hydrogen_bonds_accepted": 0, "angle_from_the_leaving_atom": 117}, {"atoms": "Al2–Cl4", "group": "Cl", "length_ang": 2.184, "bond_order": 0.77, "charge": -0.48, "hydrogen_bonds_accepted": 0, "angle_from_the_leaving_atom": 112}]}, {"point": "saddle 1", "what": "Between the two ends of its descents, Al2–Sb5 breaks.", "unstable_mode_per_cm": "97i", "that_mode_mostly_changes": ["Al2–Sb5"], "free_energy_at_25_C_kJ_per_mol": {"ωB97M-V": 12.1, "PBE0-D3(BJ)": 22.7, "r²SCAN-D4": 13.4, "LC-ωPBE-D3(BJ)": 20.7, "ωB97M-V in C-PCM": 7.3}, "energy_without_thermal_terms_by_ωB97M-V_kJ_per_mol": -41.9, "centre": "Al2", "centre's_charge": 1.15, "centre's_neighbours": [{"atoms": "Al2–Sb5", "group": "SbH₂, which leaves", "length_ang": 3.536, "bond_order": 0.22, "charge": -0.47}, {"atoms": "Al2–O1", "group": "OH₂", "length_ang": 1.933, "bond_order": 0.35, "charge": -0.72, "hydrogen_bonds_accepted": 0, "angle_from_the_leaving_atom": 73}, {"atoms": "Al2–Cl3", "group": "Cl", "length_ang": 2.228, "bond_order": 0.71, "charge": -0.51, "hydrogen_bonds_accepted": 0, "angle_from_the_leaving_atom": 81}, {"atoms": "Al2–Cl4", "group": "Cl", "length_ang": 2.195, "bond_order": 0.74, "charge": -0.5, "hydrogen_bonds_accepted": 0, "angle_from_the_leaving_atom": 170}, {"atoms": "Al2–O7", "group": "OH₂", "length_ang": 1.897, "bond_order": 0.4, "charge": -0.73, "hydrogen_bonds_accepted": 0, "angle_from_the_leaving_atom": 88}, {"atoms": "Al2–O9", "group": "OH₂", "length_ang": 1.972, "bond_order": 0.33, "charge": -0.69, "hydrogen_bonds_accepted": 0, "angle_from_the_leaving_atom": 76}]}, {"point": "intermediate 1", "what": "an intermediate with the bond broken, and no new group other than water on the metal", "molecules": "AlH₈O₄Cl₂⁺ + SbH₂⁻ + H₂O", "free_energy_at_25_C_kJ_per_mol": {"ωB97M-V": -26.4, "PBE0-D3(BJ)": -12.7, "r²SCAN-D4": -29.4, "LC-ωPBE-D3(BJ)": -15.7, "ωB97M-V in C-PCM": -31.0}, "energy_without_thermal_terms_by_ωB97M-V_kJ_per_mol": -80.1, "centre": "Al2", "centre's_charge": 1.21, "centre's_neighbours": [{"atoms": "Al2–Sb5", "group": "SbH₂, which leaves", "length_ang": 4.49, "bond_order": 0, "charge": -0.46}, {"atoms": "Al2–O1", "group": "OH₂", "length_ang": 1.967, "bond_order": 0.34, "charge": -0.69, "hydrogen_bonds_accepted": 0, "angle_from_the_leaving_atom": 56}, {"atoms": "Al2–Cl3", "group": "Cl", "length_ang": 2.276, "bond_order": 0.66, "charge": -0.55, "hydrogen_bonds_accepted": 0, "angle_from_the_leaving_atom": 128}, {"atoms": "Al2–Cl4", "group": "Cl", "length_ang": 2.282, "bond_order": 0.65, "charge": -0.55, "hydrogen_bonds_accepted": 0, "angle_from_the_leaving_atom": 120}, {"atoms": "Al2–O6", "group": "OH₂", "length_ang": 1.926, "bond_order": 0.36, "charge": -0.72, "hydrogen_bonds_accepted": 0, "angle_from_the_leaving_atom": 119}, {"atoms": "Al2–O8", "group": "OH₂", "length_ang": 1.992, "bond_order": 0.32, "charge": -0.7, "hydrogen_bonds_accepted": 0, "angle_from_the_leaving_atom": 55}, {"atoms": "Al2–O9", "group": "OH₂", "length_ang": 1.929, "bond_order": 0.35, "charge": -0.72, "hydrogen_bonds_accepted": 0, "angle_from_the_leaving_atom": 47}], "imaginary_modes_counted_as_real_per_cm": ["6i"]}, {"point": "saddle 2", "what": "Between the two ends of its descents, H20 moves from O9 to Sb5.", "unstable_mode_per_cm": "1257i", "that_mode_mostly_changes": ["O9–H20", "Sb5–H20"], "free_energy_at_25_C_kJ_per_mol": {"ωB97M-V": -14.6, "PBE0-D3(BJ)": -4.2, "r²SCAN-D4": -28.4, "LC-ωPBE-D3(BJ)": -6.1, "ωB97M-V in C-PCM": -23.2}, "energy_without_thermal_terms_by_ωB97M-V_kJ_per_mol": -56.0, "centre": "Al2", "centre's_charge": 1.21, "centre's_neighbours": [{"atoms": "Al2–Sb5", "group": "SbH₃, which leaves", "length_ang": 4.405, "bond_order": 0, "charge": -0.14}, {"atoms": "Al2–O1", "group": "OH₂", "length_ang": 1.982, "bond_order": 0.33, "charge": -0.68, "hydrogen_bonds_accepted": 0, "angle_from_the_leaving_atom": 59}, {"atoms": "Al2–Cl3", "group": "Cl", "length_ang": 2.307, "bond_order": 0.63, "charge": -0.56, "hydrogen_bonds_accepted": 0, "angle_from_the_leaving_atom": 131}, {"atoms": "Al2–Cl4", "group": "Cl", "length_ang": 2.3, "bond_order": 0.64, "charge": -0.56, "hydrogen_bonds_accepted": 0, "angle_from_the_leaving_atom": 120}, {"atoms": "Al2–O6", "group": "OH₂", "length_ang": 1.94, "bond_order": 0.35, "charge": -0.72, "hydrogen_bonds_accepted": 0, "angle_from_the_leaving_atom": 119}, {"atoms": "Al2–O8", "group": "OH₂", "length_ang": 2.008, "bond_order": 0.31, "charge": -0.69, "hydrogen_bonds_accepted": 0, "angle_from_the_leaving_atom": 59}, {"atoms": "Al2–O9", "group": "OH", "length_ang": 1.852, "bond_order": 0.43, "charge": -0.84, "hydrogen_bonds_accepted": 1, "angle_from_the_leaving_atom": 42}], "other_changing_bonds": [{"atoms": "Sb5–H20", "length_ang": 1.979, "bond_order": 0.6}, {"atoms": "O9–H20", "length_ang": 1.3, "bond_order": 0.34}], "other_imaginary_modes_counted_as_real_per_cm": ["17i"]}, {"point": "the products' complex", "molecules": "AlH₃O₂Cl₂ + SbH₃ + 3 H₂O", "free_energy_at_25_C_kJ_per_mol": {"ωB97M-V": -86.5, "PBE0-D3(BJ)": -79.2, "r²SCAN-D4": -93.0, "LC-ωPBE-D3(BJ)": -85.4, "ωB97M-V in C-PCM": -86.9}, "energy_without_thermal_terms_by_ωB97M-V_kJ_per_mol": -118.9, "centre": "Al2", "centre's_charge": 1.26, "centre's_neighbours": [{"atoms": "Al2–Sb5", "group": "SbH₃, which leaves", "length_ang": 4.394, "bond_order": 0, "charge": 0.35}, {"atoms": "Al2–O1", "group": "OH", "length_ang": 1.739, "bond_order": 0.6, "charge": -0.94, "hydrogen_bonds_accepted": 1}, {"atoms": "Al2–Cl3", "group": "Cl", "length_ang": 2.167, "bond_order": 0.79, "charge": -0.48, "hydrogen_bonds_accepted": 0}, {"atoms": "Al2–Cl4", "group": "Cl", "length_ang": 2.162, "bond_order": 0.79, "charge": -0.48, "hydrogen_bonds_accepted": 0}, {"atoms": "Al2–O7", "group": "OH₂", "length_ang": 1.804, "bond_order": 0.45, "charge": -0.77, "hydrogen_bonds_accepted": 0}], "imaginary_modes_counted_as_real_per_cm": ["6i"]}], "net_reaction": {"about": "That bond's reaction with the neutral reagent, between separate molecules in the continuum with no explicit water, each at 1 mol/L but for water, which is pure. Against eight measured equilibria, ωB97M-V's net reactions are 28 kJ/mol (109%) too favourable for the four in which HF replaces a borate's OH, and 6 (47%) off on average for the rest.", "smiles": "O + [OH2]->[Al]([Cl])([Cl])[SbH2] >> [OH][Al](<-[OH2])([Cl])[Cl] + [SbH3]", "free_energy_at_25_C_kJ_per_mol": {"ωB97M-V": -84.5, "PBE0-D3(BJ)": -68.4, "r²SCAN-D4": -86.1, "LC-ωPBE-D3(BJ)": -75.9, "CCSD(T)": -81.3, "ωB97M-V in C-PCM": -85.9}, "energy_without_thermal_terms_by_ωB97M-V_kJ_per_mol": -63.0}, "other_saddles_or_held_points": {"about": "These are the structures' own B3LYP-D4 energies, with no thermal terms, above the reactants' complex. None is on the paths above.", "list": [{"between": ["the products' complex", "an intermediate with the bond whole, and no new group other than water on the metal"], "is_a_saddle": true, "energy_kJ_per_mol": 15.0, "changing_bonds_ang": ["Al–Sb 2.90"]}, {"between": ["the reactants' complex", "an intermediate with the bond whole, and no new group other than water on the metal"], "is_a_saddle": true, "energy_kJ_per_mol": 70.6, "changing_bonds_ang": ["Sb–H 1.85", "O–H 1.41"]}, {"between": ["the reactants' complex", "the products' complex"], "is_a_saddle": true, "energy_kJ_per_mol": 76.5, "changing_bonds_ang": ["Al–Sb 3.33", "Sb–H 2.59"]}]}, "starts_in_the_search": 8990, "doubts": ["Some of these results are doubtful; see the notes after them."], "series": ["AlCl₂(H₂O) bound to an element of group V, in which what changes is the group that leaves", "AlCl₂(H₂O)–SbH₂ with each etchant"], "structures_ang": {"the separate cluster": ["O -0.178 -0.324 -1.407", "Al 0.128 -0.786 0.405", "Cl 2.084 -1.737 0.403", "Cl -1.398 -2.296 0.731", "Sb -0.046 1.401 1.887", "H -0.087 -0.965 -2.138", "H 0.111 0.547 -1.736", "H 0.892 2.291 0.751", "H -1.506 1.868 1.105"], "the reactants' complex": ["O 0.576 1.077 1.281", "Al 1.891 1.426 0.053", "Cl 1.660 3.561 -0.332", "Cl 3.739 1.086 1.167", "Sb 1.692 -0.192 -2.046", "O -2.086 -0.239 -1.244", "O -0.674 -2.414 -0.197", "O 0.419 -1.366 2.097", "O -1.824 1.701 0.614", "H -0.384 1.359 1.057", "H 0.517 0.126 1.648", "H 0.460 0.761 -2.781", "H 2.916 0.646 -2.919", "H -1.524 0.071 -1.973", "H -1.613 -1.028 -0.892", "H -1.149 -3.259 -0.157", "H 0.061 -2.564 -0.816", "H -0.190 -1.487 2.843", "H -0.007 -1.824 1.331", "H -2.474 1.569 1.322", "H -2.007 0.990 -0.058"], "saddle 1": ["O -0.573 0.296 -1.543", "Al 0.366 -1.136 -0.645", "Cl 1.916 -1.967 0.723", "Cl -0.503 -2.848 -1.710", "Sb 1.762 1.904 0.500", "O -0.150 0.015 3.088", "O -0.867 -1.016 0.791", "O -2.972 0.286 -0.329", "O 1.741 -0.720 -1.997", "H -1.517 0.420 -1.254", "H -0.084 1.110 -1.247", "H 1.535 3.418 -0.308", "H 3.264 1.663 -0.322", "H 0.529 0.677 2.862", "H -3.729 -0.190 -0.709", "H -0.566 -0.653 1.685", "H -1.738 -0.597 0.580", "H 2.120 0.173 -1.840", "H -3.336 1.104 0.046", "H 0.301 -0.612 3.676", "H 2.501 -1.328 -2.047"], "intermediate 1": ["O -1.213 -1.545 0.929", "Al -0.847 0.312 0.395", "Cl -3.069 0.704 0.091", "Cl -0.729 0.991 2.571", "Sb 1.541 -3.226 -0.997", "O -0.404 2.057 -0.287", "O 1.778 3.241 0.526", "O -0.754 -0.328 -1.489", "O 1.036 -0.107 0.412", "H -2.133 -1.851 0.851", "H -0.645 -2.244 0.524", "H 0.497 -2.761 -2.306", "H 0.153 -3.800 -0.124", "H -1.109 2.724 -0.262", "H 0.445 2.506 0.029", "H -1.614 -0.414 -1.934", "H 1.988 2.970 1.435", "H 2.550 2.969 0.003", "H -0.262 -1.163 -1.671", "H 1.326 -1.009 0.026", "H 1.465 -0.026 1.281"], "saddle 2": ["O -1.259 -1.520 0.950", "Al -0.786 0.320 0.382", "Cl -3.036 0.762 0.126", "Cl -0.661 1.030 2.566", "Sb 1.636 -3.120 -0.923", "O -0.383 2.080 -0.326", "O 1.777 3.271 0.578", "O -0.835 -0.325 -1.519", "O 1.003 -0.153 0.313", "H -2.189 -1.787 0.863", "H -0.717 -2.244 0.569", "H 0.608 -2.783 -2.277", "H 0.286 -3.785 -0.063", "H -1.101 2.732 -0.291", "H 0.449 2.534 0.016", "H -1.725 -0.441 -1.891", "H 1.902 3.035 1.512", "H 2.576 2.943 0.134", "H -0.338 -1.145 -1.725", "H 1.324 -1.322 -0.156", "H 1.469 -0.084 1.161"], "the products' complex": ["O 1.028 -0.011 -1.885", "Al -0.593 -0.634 -1.943", "Cl -1.599 -0.130 -3.795", "Cl -0.738 -2.763 -1.593", "Sb 1.236 -1.286 1.999", "O -0.726 2.415 0.341", "O -1.481 0.164 -0.591", "O 1.859 1.889 -0.170", "O -2.498 -1.120 1.419", "H 1.632 -0.181 -2.621", "H -1.706 -1.450 1.882", "H 2.224 -1.690 0.657", "H 2.180 0.111 2.338", "H 0.259 2.343 0.197", "H -1.016 3.171 -0.193", "H 2.197 -2.240 3.059", "H -1.208 1.093 -0.238", "H 2.229 1.436 0.604", "H 1.617 1.159 -0.801", "H -2.991 -1.917 1.168", "H -1.906 -0.358 0.167"]}, "notes_on_the_results": {"doubts": ["The structures' own method gives a barrier 31 kJ/mol higher, so ωB97M-V's own saddle may lie elsewhere."]}, "run_times": ["search by a learned potential (OrbMol-v2) plus a model of solvation, 5 runs (12 to 21 atoms): 147 to 1,353 s each on 16 vCPUs (AMD EPYC).", "convergence of saddles, with the descents to their ends, by B3LYP-D4 in C-PCM water, in PySCF, 7 runs (21 atoms): 288 to 795 s each on 8 vCPUs (AMD EPYC, Intel Xeon).", "relaxation of the lowest candidates by B3LYP-D4 in C-PCM water, in PySCF, 7 runs (21 atoms): 43 to 4,563 s each on 8 vCPUs (AMD EPYC, Intel Xeon).", "vibrations by B3LYP-D4 in C-PCM water, in PySCF, 6 runs (21 atoms): 419 to 753 s each on 16 vCPUs (AMD EPYC, Intel Xeon).", "def2-TZVPD single points in PySCF, in four functionals in SMD water, and in ωB97M-V also in C-PCM and a vacuum, 15 runs (3 to 21 atoms): 18 to 714 s each on 4 vCPUs (AMD EPYC, Intel Xeon).", "search by a learned potential (OrbMol-v2) plus a model of solvation, 4 runs (3 to 9 atoms): 10 to 179 s each on 4 vCPUs (AMD EPYC).", "relaxation of the lowest candidates by B3LYP-D4 in C-PCM water, in PySCF, 5 runs (3 to 12 atoms): 12 to 143 s each on 4 vCPUs (AMD EPYC).", "vibrations by B3LYP-D4 in C-PCM water, in PySCF, 5 runs (3 to 12 atoms): 7 to 235 s each on 4 vCPUs (AMD EPYC, Intel Xeon)."]}